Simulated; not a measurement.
{"formula": "LaRhPdSn", "space_group": "P-6m2", "property": "Bader charges", "method": {"name": "r²SCAN, with Bader's analysis of the density", "program": "our DFT code", "known_error": "In our tests on over 100 crystals, our DFT code's and VASP's mean charges of an element differed by 0.01 e in the median, and by about 0.3 e at most, in perchlorates, where our DFT code's match a calculation with all the electrons."}, "notes": ["A Bader charge is not an oxidation state: in a salt it's usually smaller, and in an alloy it also counts how the atoms share the space.", "Our own script averages the atoms' charges, and gives any maximum of the density on a bond between two like atoms of a non-metal or metalloid to those atoms.", "Electrons between the atoms, as in an electride, count as an atom's unless the density has a maximum there.", "The values leave out spin–orbit coupling."], "values": {"mean_charges_e": {"La": 1.54, "Rh": -0.92, "Pd": -0.8, "Sn": 0.18}, "mean_basin_volumes_Å3": {"La": 21.5, "Rh": 21.7, "Pd": 21.2, "Sn": 22.3}}, "structure": {"cell": {"a": 4.581, "c": 9.542}, "sites": [["La", "1a", 0, 0, 0], ["La", "1d", "1/3", "2/3", 0.5], ["Rh", "2g", 0, 0, 0.3139], ["Pd", "2h", "1/3", "2/3", 0.1724], ["Sn", "2i", "2/3", "1/3", 0.2583]], "relaxed_in": "r²SCAN", "starting_structure": "a calculated one from the Open Quantum Materials Database"}, "ground_state": {"method": "r²SCAN", "program": "our DFT code", "energy_above_hull_meV_per_atom": 43, "magnetic_order": "none"}, "run_times": {"this_property": ["Our DFT code, r²SCAN single point with Bader charges (8 atoms, 726 k-points): 45 s on 4 vCPUs (Intel Xeon)."]}}